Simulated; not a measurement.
{"material": "amorphous Zr₀.₈Hf₀.₂O₂ on monolayer MoTe₂", "family": "amorphous insulators on monolayer channels", "design": {"channel": "MoTe2", "host": "Zr", "guest": "Hf", "share": 0.2, "nitrogen": 0}, "what": "one periodic stack of amorphous Zr₀.₈Hf₀.₂O₂ and monolayer MoTe₂, with two interfaces", "formula": "Hf9Mo12Zr36H8O94Te24", "method": "A stack is periodic, with one perfect trigonal prismatic sheet of 12 formula units between the two faces of a film of the insulator. The film was melted and quenched alone by the learned potential PET-MAD, with every mass set to 25 u, and four hydrogens on each face, which extra anions balance (two H₂O in an oxide). Restraints kept it within 21 Å, the anions apart, and each hydrogen on an anion near its face. That potential, with D3's dispersion, laid the sheet on the film and set the stack's height. Then r²SCAN+rVV10 relaxed its atoms for up to about eight steps at Γ, and r²SCAN at one other k-point lined up the sheet and the film's middle by the potentials at their atoms. The insulator's edges are medians over 6 cells of the glass alone, which PET-MAD quenched and r²SCAN relaxed. They are from PBE0 with 1/ε∞ of exact exchange, in one snapshot of PET-MAD's zero-point and 300 K vibrations. The sheet is cut from the 2H crystal, as r²SCAN+rVV10 relaxes that. Its edges are the free sheet's in HSE06, each moved as spin–orbit coupling moves r²SCAN's. The code is our DFT code, but for the crystal, the spin–orbit shifts and the glass's ε∞, which are VASP's.", "check_against_measurements": {"summary": "This method failed its check, against 20 barriers for holes by photoemission on MoS₂ and WS₂ of one or more layers. A change of insulator was 1.31 eV off (root mean square), where 0.5 was allowed and predicting no change gives 1.28. The values were 1.0 eV off, and the worst, one each of TiO₂ and ZnO, 2.5 eV. Three changes of channel on silica were 0.95 eV off, against 0.57. Six conduction edges by internal photoemission were from 0.4 eV too low to 1.4 eV too high. These figures are from before hydrogen was tethered to the anions in the melt. The channel's gap, which the barrier for electrons subtracts, is unchecked, as are the density, the permittivity and the bonds.", "properties": {}}, "caveats": ["The barriers rest on the dipoles of the film's faces, which the potential and the assumed amount of hydrogen set, and the standard errors leave that out. The potential feels no long-range field, and nothing keeps a film unpolarised. So a stack's barriers are for the film's middle, between faces whose own can differ by 2 eV. An insulator that is grown on a sheet may meet it quite differently, and its screening of the sheet's gap isn't included.", "A stack has a gap if r²SCAN gives it over 0.3 eV at its one k-point. The others are averaged in, and the mean is unsound if they are the majority.", "By our own rule, a cell is partly crystallised if its cations' strongest Bragg peak is over half a perfect crystal's. Glassy ones have 0.15 to 0.4 of it, and some lie between.", "The hybrid's gaps of these glasses can miss those of real films by about 2 eV either way. Silica's is 9.9 eV against a measured 8.9 (Afanas'ev and Stesmans, 2000).", "The quick quench leaves defects in some films, such as molecules of water, or silicon with under four anions."], "this_stack": {"electron_barrier_ev": 0.955, "hole_barrier_ev": 3.194, "r2scan_gap_at_one_k_point_ev": 1.517}, "mean_of_all_stacks": {"electron_barrier_ev": 1.319, "hole_barrier_ev": 2.832, "percent_with_a_gap": 100.0}, "partly_crystallised": false, "strongest_bragg_peak_of_the_cations": 0.248, "closest_pair_across_without_hydrogen": {"atoms": "Te–O", "angstrom": 3.2}, "hydrogens_on_no_anion": 0, "quench_ps": 13.8, "structure_from_learned_potential": {"lattice_angstrom": [[12.271, 0.0, 0.0], [-6.135, 10.627, 0.0], [0.0, 0.0, 23.907]], "sites_fractional": [["Mo", 0.1503, 0.644, 0.075], ["Te", 0.8145, 0.3096, 0.9997], ["Te", 0.8145, 0.3127, 0.1511], ["Mo", 0.3147, 0.9786, 0.0773], ["Te", 0.9819, 0.6448, 0.9997], ["Te", 0.982, 0.6427, 0.1467], ["Mo", 0.1454, 0.1418, 0.0778], ["Te", 0.815, 0.8119, 0.0003], ["Te", 0.8142, 0.8099, 0.151], ["Mo", 0.3136, 0.4777, 0.0764], ["Te", 0.9819, 0.144, 0.0014], ["Te", 0.9801, 0.1449, 0.1523], ["Mo", 0.483, 0.8119, 0.0766], ["Te", 0.1474, 0.4755, 0.0006], ["Te", 0.1484, 0.4782, 0.1514], ["Mo", 0.4809, 0.3106, 0.0758], ["Te", 0.1481, 0.9773, 0.0018], ["Te", 0.1461, 0.9753, 0.1525], ["Mo", 0.6482, 0.6444, 0.0753], ["Te", 0.3097, 0.3072, 0.0025], ["Te", 0.3148, 0.3112, 0.1513], ["Mo", 0.8154, 0.978, 0.0768], ["Te", 0.4803, 0.6433, 0.0007], ["Te", 0.4822, 0.6444, 0.151], ["Mo", 0.6484, 0.1453, 0.0762], ["Te", 0.3173, 0.8145, 0.0023], ["Te", 0.3152, 0.8103, 0.1513], ["Mo", 0.8128, 0.4758, 0.0741], ["Te", 0.4799, 0.1434, 0.0008], ["Te", 0.4822, 0.1457, 0.1516], ["Mo", 0.9809, 0.8116, 0.0755], ["Te", 0.6457, 0.4769, 0.9995], ["Te", 0.6484, 0.4779, 0.1501], ["Mo", 0.9811, 0.3114, 0.0763], ["Te", 0.6502, 0.9789, 0.0015], ["Te", 0.6485, 0.9787, 0.1517], ["O", 0.2422, 0.8634, 0.8517], ["O", 0.8861, 0.0634, 0.4586], ["Hf", 0.9847, 0.2873, 0.6901], ["Zr", 0.1487, 0.0916, 0.719], ["O", 0.2733, 0.6137, 0.6193], ["Zr", 0.2002, 0.9739, 0.3946], ["O", 0.5117, 0.5276, 0.3541], ["O", 0.7663, 0.4341, 0.6451], ["O", 0.3069, 0.7807, 0.512], ["O", 0.5056, 0.7788, 0.7884], ["Zr", 0.3303, 0.1588, 0.4969], ["Hf", 0.5769, 0.4297, 0.8462], ["Zr", 0.2791, 0.2566, 0.8503], ["O", 0.6242, 0.6137, 0.8508], ["Zr", 0.1443, 0.4712, 0.3615], ["Zr", 0.3404, 0.7854, 0.8246], ["O", 0.7126, 0.015, 0.7455], ["O", 0.9735, 0.4399, 0.6277], ["O", 0.9298, 0.3246, 0.7645], ["O", 0.6586, 0.257, 0.7621], ["O", 0.8012, 0.8693, 0.5438], ["O", 0.167, 0.9555, 0.3117], ["O", 0.7909, 0.0377, 0.3466], ["O", 0.5277, 0.2121, 0.4729], ["O", 0.5631, 0.1175, 0.3405], ["Hf", 0.41, 0.3662, 0.3956], ["O", 0.2994, 0.886, 0.4004], ["Zr", 0.7892, 0.3004, 0.6], ["O", 0.4317, 0.0277, 0.6955], ["O", 0.4493, 0.2477, 0.8195], ["O", 0.9829, 0.9159, 0.6895], ["O", 0.7109, 0.3932, 0.8662], ["Zr", 0.1202, 0.9249, 0.8355], ["Zr", 0.5719, 0.0825, 0.5199], ["Zr", 0.6762, 0.401, 0.7173], ["O", 0.2293, 0.2401, 0.6642], ["O", 0.5391, 0.0146, 0.6056], ["O", 0.2599, 0.0296, 0.7621], ["Zr", 0.6404, 0.9686, 0.827], ["O", 0.5999, 0.4091, 0.4157], ["O", 0.025, 0.3123, 0.4066], ["O", 0.8098, 0.8182, 0.4447], ["O", 0.763, 0.182, 0.5344], ["Zr", 0.179, 0.8378, 0.5403], ["O", 0.7767, 0.5828, 0.4825], ["O", 0.1872, 0.6567, 0.8951], ["O", 0.0268, 0.03, 0.5783], ["O", 0.8705, 0.6116, 0.389], ["O", 0.159, 0.3253, 0.8504], ["O", 0.5665, 0.6344, 0.4541], ["O", 0.4834, 0.2723, 0.6855], ["O", 0.0672, 0.6119, 0.549], ["O", 0.7484, 0.8881, 0.8196], ["O", 0.8298, 0.6789, 0.644], ["Zr", 0.4173, 0.1128, 0.626], ["Hf", 0.8588, 0.9556, 0.7473], ["O", 0.9647, 0.8006, 0.8744], ["Hf", 0.1207, 0.4779, 0.5747], ["O", 0.3353, 0.2203, 0.5732], ["Zr", 0.8085, 0.321, 0.8298], ["Zr", 0.6509, 0.9813, 0.6676], ["O", 0.0593, 0.564, 0.3982], ["O", 0.2313, 0.023, 0.6538], ["Hf", 0.9127, 0.7127, 0.7251], ["Zr", 0.9767, 0.9817, 0.4911], ["O", 0.3145, 0.6429, 0.3692], ["Zr", 0.1065, 0.4242, 0.8075], ["O", 0.1576, 0.4434, 0.7163], ["O", 0.0938, 0.7448, 0.462], ["O", 0.047, 0.6981, 0.6712], ["O", 0.3234, 0.1654, 0.403], ["O", 0.0624, 0.2972, 0.6138], ["Zr", 0.869, 0.2245, 0.4595], ["O", 0.0247, 0.0044, 0.7887], ["Zr", 0.8864, 0.8581, 0.6152], ["Zr", 0.2179, 0.8664, 0.6983], ["O", 0.5868, 0.8496, 0.4179], ["Zr", 0.3198, 0.6263, 0.7104], ["O", 0.4269, 0.3914, 0.8908], ["O", 0.1436, 0.1764, 0.4963], ["O", 0.4998, 0.6904, 0.5534], ["Zr", 0.6144, 0.99, 0.3588], ["O", 0.2747, 0.8413, 0.6143], ["O", 0.9253, 0.656, 0.2786], ["Zr", 0.6525, 0.3966, 0.5097], ["O", 0.4935, 0.8046, 0.6622], ["O", 0.1735, 0.9806, 0.487], ["O", 0.4894, 0.8497, 0.8882], ["O", 0.9998, 0.7852, 0.5681], ["O", 0.5786, 0.4683, 0.5545], ["O", 0.8167, 0.3683, 0.4397], ["O", 0.0304, 0.9757, 0.4041], ["O", 0.7555, 0.3726, 0.328], ["O", 0.7419, 0.1465, 0.8555], ["Zr", 0.5084, 0.6979, 0.3638], ["O", 0.7753, 0.9222, 0.6592], ["Zr", 0.9318, 0.5675, 0.4661], ["O", 0.4321, 0.5606, 0.737], ["O", 0.7743, 0.7577, 0.7436], ["Hf", 0.161, 0.2155, 0.5869], ["Zr", 0.8511, 0.9215, 0.3717], ["O", 0.9322, 0.8835, 0.2971], ["Zr", 0.603, 0.6851, 0.7836], ["O", 0.4201, 0.4737, 0.634], ["Zr", 0.6478, 0.2641, 0.3905], ["O", 0.0776, 0.8079, 0.7625], ["O", 0.5617, 0.9099, 0.5225], ["O", 0.2564, 0.5991, 0.7992], ["O", 0.8318, 0.4536, 0.5418], ["O", 0.2431, 0.4025, 0.5497], ["Hf", 0.4159, 0.8002, 0.5863], ["O", 0.3777, 0.3668, 0.4758], ["O", 0.203, 0.0871, 0.8798], ["O", 0.2552, 0.3807, 0.3835], ["O", 0.9853, 0.4376, 0.8598], ["O", 0.3739, 0.0348, 0.5411], ["Hf", 0.9324, 0.5995, 0.6087], ["O", 0.9911, 0.137, 0.7145], ["Zr", 0.4591, 0.1182, 0.7709], ["Zr", 0.7049, 0.6179, 0.4081], ["O", 0.7959, 0.1854, 0.6576], ["Zr", 0.6417, 0.8046, 0.4949], ["O", 0.6718, 0.1178, 0.4341], ["O", 0.043, 0.4675, 0.2988], ["O", 0.6022, 0.2429, 0.5756], ["O", 0.5324, 0.8323, 0.3124], ["O", 0.2203, 0.5362, 0.4663], ["O", 0.2989, 0.7778, 0.736], ["Zr", 0.2395, 0.7124, 0.4352], ["O", 0.4825, 0.9862, 0.8071], ["Zr", 0.9202, 0.5233, 0.3289], ["O", 0.2672, 0.2621, 0.7645], ["Zr", 0.3961, 0.3827, 0.7054], ["O", 0.7082, 0.7481, 0.3501], ["O", 0.571, 0.4677, 0.7581], ["O", 0.0126, 0.3417, 0.5119], ["Zr", 0.4402, 0.5044, 0.5542], ["Zr", 0.1755, 0.3538, 0.4659], ["O", 0.8271, 0.5397, 0.755], ["H", 0.9014, 0.794, 0.2888], ["H", 0.9495, 0.6607, 0.2397], ["H", 0.2035, 0.9247, 0.2848], ["H", 0.026, 0.9193, 0.298], ["H", 0.8778, 0.7785, 0.8724], ["H", 0.1655, 0.7233, 0.8941], ["H", 0.108, 0.5784, 0.8856], ["H", 0.4959, 0.7826, 0.9063]]}, "structure_after_r2scan": {"lattice_angstrom": [[12.271, 0.0, 0.0], [-6.135, 10.627, 0.0], [0.0, 0.0, 23.907]], "sites_fractional": [["Mo", 0.1597, 0.5911, 0.0823], ["Te", 0.8235, 0.2582, 0.0066], ["Te", 0.8237, 0.2595, 0.1576], ["Mo", 0.3234, 0.9264, 0.0836], ["Te", 0.9904, 0.5916, 0.0073], ["Te", 0.9907, 0.589, 0.1545], ["Mo", 0.1552, 0.0902, 0.0835], ["Te", 0.823, 0.7595, 0.0075], ["Te", 0.8224, 0.759, 0.1568], ["Mo", 0.3228, 0.4257, 0.0827], ["Te", 0.991, 0.0929, 0.0073], ["Te", 0.9902, 0.094, 0.1584], ["Mo", 0.4935, 0.7612, 0.0842], ["Te", 0.1583, 0.4259, 0.0061], ["Te", 0.158, 0.4255, 0.1584], ["Mo", 0.4905, 0.2592, 0.0828], ["Te", 0.1574, 0.9256, 0.0073], ["Te", 0.1555, 0.9239, 0.1585], ["Mo", 0.6559, 0.5913, 0.0825], ["Te", 0.3208, 0.2565, 0.0087], ["Te", 0.3233, 0.2586, 0.158], ["Mo", 0.8242, 0.9275, 0.0831], ["Te", 0.49, 0.5937, 0.0076], ["Te", 0.4904, 0.5917, 0.1584], ["Mo", 0.6575, 0.0921, 0.0827], ["Te", 0.3271, 0.7613, 0.0096], ["Te", 0.3241, 0.7588, 0.1587], ["Mo", 0.8204, 0.4232, 0.0815], ["Te", 0.4899, 0.0919, 0.0074], ["Te", 0.4913, 0.0931, 0.1583], ["Mo", 0.9905, 0.7595, 0.0822], ["Te", 0.6544, 0.4253, 0.0066], ["Te", 0.6569, 0.4256, 0.158], ["Mo", 0.9917, 0.2609, 0.0824], ["Te", 0.6591, 0.9266, 0.0078], ["Te", 0.6591, 0.928, 0.1593], ["O", 0.2432, 0.8808, 0.8483], ["O", 0.8872, 0.0836, 0.4612], ["Hf", 0.9859, 0.3019, 0.6877], ["Zr", 0.1464, 0.1046, 0.7176], ["O", 0.2736, 0.6285, 0.6166], ["Zr", 0.1947, 0.973, 0.3973], ["O", 0.5066, 0.5364, 0.3536], ["O", 0.7676, 0.45, 0.6433], ["O", 0.3068, 0.7976, 0.5112], ["O", 0.5004, 0.7916, 0.7846], ["Zr", 0.3287, 0.1736, 0.4953], ["Hf", 0.5718, 0.4411, 0.8451], ["Zr", 0.2745, 0.2667, 0.8507], ["O", 0.6158, 0.6242, 0.8491], ["Zr", 0.1373, 0.481, 0.3574], ["Zr", 0.3371, 0.7978, 0.8246], ["O", 0.7112, 0.0296, 0.7432], ["O", 0.9754, 0.4586, 0.6225], ["O", 0.9293, 0.3408, 0.7607], ["O", 0.6551, 0.2704, 0.7583], ["O", 0.799, 0.8784, 0.5411], ["O", 0.1657, 0.9562, 0.3142], ["O", 0.7856, 0.0409, 0.3468], ["O", 0.5282, 0.2258, 0.4714], ["O", 0.5623, 0.1286, 0.3391], ["Hf", 0.4018, 0.372, 0.3927], ["O", 0.3076, 0.8988, 0.4007], ["Zr", 0.7918, 0.3181, 0.5978], ["O", 0.4301, 0.043, 0.6939], ["O", 0.4444, 0.26, 0.8173], ["O", 0.9806, 0.9285, 0.6877], ["O", 0.7087, 0.4072, 0.8623], ["Zr", 0.1159, 0.9352, 0.8346], ["Zr", 0.5704, 0.0968, 0.5191], ["Zr", 0.6725, 0.4149, 0.7146], ["O", 0.2256, 0.2535, 0.6628], ["O", 0.536, 0.0287, 0.604], ["O", 0.257, 0.0424, 0.76], ["Zr", 0.6375, 0.9833, 0.8252], ["O", 0.5943, 0.4194, 0.4134], ["O", 0.0229, 0.3284, 0.4047], ["O", 0.8046, 0.835, 0.4409], ["O", 0.7611, 0.1988, 0.5323], ["Zr", 0.1781, 0.8531, 0.5392], ["O", 0.7732, 0.5962, 0.4792], ["O", 0.1841, 0.6694, 0.8925], ["O", 0.023, 0.0431, 0.5765], ["O", 0.8697, 0.6274, 0.3868], ["O", 0.1579, 0.3391, 0.8472], ["O", 0.5651, 0.6496, 0.4506], ["O", 0.48, 0.2866, 0.6835], ["O", 0.0651, 0.6301, 0.5432], ["O", 0.7423, 0.8987, 0.8164], ["O", 0.8286, 0.6926, 0.6424], ["Zr", 0.4157, 0.1286, 0.6246], ["Hf", 0.8564, 0.9683, 0.7456], ["O", 0.9623, 0.8046, 0.8709], ["Hf", 0.1247, 0.4959, 0.5692], ["O", 0.3333, 0.2359, 0.5715], ["Zr", 0.807, 0.3368, 0.8264], ["Zr", 0.651, 0.9976, 0.6657], ["O", 0.0582, 0.576, 0.3972], ["O", 0.2292, 0.0372, 0.6515], ["Hf", 0.9099, 0.7247, 0.7236], ["Zr", 0.9724, 0.9953, 0.4888], ["O", 0.308, 0.6487, 0.3712], ["Zr", 0.1056, 0.4388, 0.8049], ["O", 0.1593, 0.457, 0.7144], ["O", 0.0963, 0.7677, 0.456], ["O", 0.0452, 0.7108, 0.6694], ["O", 0.3176, 0.1716, 0.4034], ["O", 0.0631, 0.3146, 0.6112], ["Zr", 0.8664, 0.239, 0.4582], ["O", 0.0207, 0.0163, 0.7866], ["Zr", 0.8844, 0.8723, 0.6133], ["Zr", 0.2149, 0.879, 0.6969], ["O", 0.5707, 0.8568, 0.4176], ["Zr", 0.3223, 0.6443, 0.7097], ["O", 0.423, 0.3981, 0.8914], ["O", 0.1419, 0.1919, 0.4949], ["O", 0.4986, 0.7041, 0.551], ["Zr", 0.6093, 0.9979, 0.3578], ["O", 0.2726, 0.8556, 0.6127], ["O", 0.9153, 0.6684, 0.2756], ["Zr", 0.6516, 0.41, 0.5073], ["O", 0.4924, 0.8196, 0.6607], ["O", 0.1716, 0.9958, 0.4882], ["O", 0.4893, 0.864, 0.8861], ["O", 0.9983, 0.7983, 0.5662], ["O", 0.5761, 0.4819, 0.5507], ["O", 0.813, 0.3847, 0.4386], ["O", 0.027, 0.9831, 0.404], ["O", 0.7512, 0.3865, 0.327], ["O", 0.7407, 0.1612, 0.851], ["Zr", 0.503, 0.7061, 0.3631], ["O", 0.7737, 0.9361, 0.657], ["Zr", 0.9306, 0.5841, 0.4639], ["O", 0.4311, 0.5745, 0.7356], ["O", 0.7726, 0.7701, 0.7417], ["Hf", 0.1578, 0.2278, 0.5856], ["Zr", 0.8516, 0.9269, 0.3658], ["O", 0.9369, 0.8886, 0.295], ["Zr", 0.6011, 0.6997, 0.7822], ["O", 0.4199, 0.487, 0.633], ["Zr", 0.6441, 0.2748, 0.389], ["O", 0.0748, 0.8213, 0.7601], ["O", 0.5634, 0.9255, 0.5223], ["O", 0.2558, 0.6136, 0.7966], ["O", 0.8311, 0.4707, 0.5393], ["O", 0.2422, 0.4128, 0.5484], ["Hf", 0.4144, 0.8137, 0.5847], ["O", 0.3745, 0.3793, 0.4724], ["O", 0.1943, 0.0957, 0.8787], ["O", 0.2503, 0.3929, 0.3824], ["O", 0.9833, 0.4512, 0.8564], ["O", 0.3739, 0.051, 0.5394], ["Hf", 0.9319, 0.6145, 0.6067], ["O", 0.9888, 0.15, 0.7117], ["Zr", 0.4562, 0.131, 0.7696], ["Zr", 0.6967, 0.6253, 0.405], ["O", 0.7974, 0.2008, 0.6545], ["Zr", 0.6391, 0.8188, 0.4926], ["O", 0.6714, 0.1315, 0.4321], ["O", 0.036, 0.4814, 0.2962], ["O", 0.6024, 0.258, 0.5746], ["O", 0.5275, 0.8404, 0.3119], ["O", 0.2187, 0.5512, 0.4745], ["O", 0.2952, 0.7919, 0.7344], ["Zr", 0.2393, 0.7241, 0.4349], ["O", 0.4802, 0.9992, 0.805], ["Zr", 0.9144, 0.5373, 0.3262], ["O", 0.264, 0.2729, 0.7636], ["Zr", 0.3917, 0.3955, 0.7054], ["O", 0.7027, 0.7557, 0.347], ["O", 0.567, 0.4796, 0.7567], ["O", 0.0108, 0.3541, 0.51], ["Zr", 0.4375, 0.5175, 0.5538], ["Zr", 0.1735, 0.3671, 0.4643], ["O", 0.8237, 0.5517, 0.753], ["H", 0.9071, 0.7982, 0.2855], ["H", 0.9366, 0.6681, 0.2366], ["H", 0.2094, 0.9387, 0.2852], ["H", 0.0315, 0.9245, 0.2976], ["H", 0.8771, 0.7783, 0.8818], ["H", 0.1592, 0.7317, 0.9], ["H", 0.104, 0.5906, 0.884], ["H", 0.4997, 0.8008, 0.9057]]}, "definitions": "The barrier for holes is the channel's valence edge less the insulator's, and that for electrons is the insulator's conduction edge less the channel's. By our own rule, the glass's valence edge passes over one filled level for every 20 anions, which in oxides usually puts it 0.2 to 0.7 eV under the highest, and with nitrogen can put it further. Its conduction edge passes over up to as many empty levels that are spread over fewer than ten atoms.", "run_times": ["r²SCAN and HSE06 on the channel in our DFT code, 2 runs (3 to 12 atoms): 17 to 235 s each on 16 vCPUs (AMD EPYC, Intel Xeon).", "melt, quench and vibrations of the glass with PET-MAD, 6 runs (105 atoms): 776 to 2,480 s each on 4 vCPUs (AMD EPYC, Intel Xeon).", "r²SCAN relaxation of the glass in our DFT code, 6 runs (105 atoms): 126 to 591 s each on 16 vCPUs (AMD EPYC, Intel Xeon).", "levels of the glass in our DFT code, once with HSE06 and twice with dielectric-dependent PBE0, 6 runs (105 atoms): 230 to 538 s each on 16 vCPUs (AMD EPYC, Intel Xeon).", "melt and quench of the film with PET-MAD, 16 runs (147 atoms): 1,835 to 2,828 s each on 4 vCPUs (AMD EPYC).", "relaxation of the sheet on the film with PET-MAD and D3, 16 runs (183 atoms): 427 to 853 s each on 4 vCPUs (AMD EPYC).", "r²SCAN+rVV10 relaxation of the stack in our DFT code, 16 runs (183 atoms): 110 to 487 s each on 16 vCPUs (AMD EPYC, Intel Xeon)."]}